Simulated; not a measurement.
{"formula": "Ba3CrN4", "space_group": "Pnma", "property": "refractive index and optical absorption", "method": {"name": "r²SCAN by independent particles, moved to HSE06's gap, without excitons, local fields, phonons or spin–orbit coupling", "program": "dft", "known_error": "In our tests on 54 crystals with direct gaps over 1.2 eV, it missed the refractive index measured below the gap by 3% on average, while Abbe numbers were about a quarter too high, and absorption near the edge was often only half the measured."}, "notes": ["The onsets share the error of HSE06's gap. In our tests on eight compounds of Cr, Fe, Co or Ni without moments, HSE06's gap was always wider than the measured one, by 0.5 to 2.3 eV, about as much as it lay above plain r²SCAN's.", "The remaining notes are on the crystal's structure and ground state.", "The gap in r²SCAN is typically 20 to 30% too narrow, by our tests."], "structure": {"cell": {"a": 7.75, "b": 9.554, "c": 7.903}, "sites": [["Ba", "4c", 0.1542, 0.25, 0.0813], ["Ba", "8d", 0.0493, 0.5451, 0.2829], ["Cr", "4c", 0.2212, 0.25, 0.516], ["N", "4c", 0.014, 0.25, 0.4343], ["N", "4c", 0.2083, 0.25, 0.7381], ["N", "8d", 0.1698, 0.5986, 0.9558]], "relaxed_in": "r²SCAN", "starting_structure": "a calculated one from the Alexandria database"}, "values": {"refractive_index_at_long_wavelengths": 2.53, "electronic_permittivity": 6.42, "refractive_index_at_589_nm": 2.74, "refractive_index_at_589_nm_by_polarisation": {"along a": 2.74, "along b": 2.75, "along c": 2.71}, "birefringence_at_long_wavelengths": 0.034, "birefringence_at_589_nm": 0.039, "abbe_number": null, "onset_of_direct_absorption_at_1_per_μm_eV": 2.83, "onset_above_band_gap_eV": 0.18, "onset_of_direct_absorption_at_10_per_μm_eV": 3.13, "direct_absorption_at_589_nm_per_μm": 0, "efficiency_of_an_ideal_solar_cell_0.5_μm_thick_by_direct_absorption_percent": 6.3}, "ground_state": {"method": "r²SCAN", "program": "dft", "energy_above_hull_meV_per_atom": 27, "magnetic_order": "none"}, "notes_on_the_results": {"notes": ["Every transition is moved up by 0.74 eV, which makes the least direct gap 2.65 eV, as in HSE06. That is also its band gap.", "The transition across r²SCAN's least direct gap, at Γ, is forbidden or nearly so: its Kane energy 2|p|²/m is under 0.01 eV. The first transition at that point whose mean Kane energy is 1 eV or more lies 0.91 eV higher.", "The polarisations' onsets lie close together: their spread, from where one reaches 1 per μm to where all do, is 0.01 eV.", "Up to 10 eV, the mean ε₂, smoothed, has peaks of 6.5 at 3.6 eV, 7.5 at 4.8 eV and 8.8 at 6.1 eV.", "The mean index rises by 0.2095 from 656 to 486 nm, for an Abbe number of 8.3, which doesn't count, since the crystal absorbs at or near those wavelengths.", "Sunlight (AM1.5G) offers 4.5 mA/cm² above the band gap of 2.65 eV, of which a film 500 nm thick on a mirror, with no reflection at its front, absorbs 2.9. With only the radiative loss of a perfect absorber with that gap, a film's efficiency would be 6.3%.", "The remaining notes are on the crystal's structure and ground state.", "The crystal lies 27 meV per atom above another structure of this formula, one built by analogy with a form of Sr₃CrN₄, in space group Pbca."]}, "run_times": {"this_property": ["HSE06 single point with band energies (32 atoms, 3×3×3 k-mesh, bands at 7 k-points): 46 s on 32 vCPUs (AMD EPYC).", "r²SCAN single point with independent-particle optics (32 atoms, 36 k-points, 195 empty bands): 8.6 min on 16 vCPUs (AMD EPYC).", "r²SCAN single point with independent-particle optics (32 atoms, 36 k-points, 1 k-point for the optics, 130 empty bands): 80 s on 4 vCPUs (AMD EPYC).", "Together these used 2.8 vCPU-hours."]}}